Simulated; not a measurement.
{"formula": "Sr2MnWO6", "space_group": "C2/m", "property": "magnetic ground state among collinear orders", "method": {"name": "r²SCAN+U (U = 1.7 eV on Mn and 3 eV on W)", "program": "dft", "known_error": "On oxides and halides with a U in our tests, it told rightly whether a magnet has a net moment or is an antiferromagnet in 158 of 184, missed measured ordered moments by 0.3 μB on average, and gave an order to 10 of 11 that really have none. Its competing phases and elements may have used any of our builds. Put on one zero, their energies agreed within 0.13 meV per atom in nine of ten, but about one magnetic run in fifty ended in another state."}, "notes": ["The moments are spins alone, and a site's is that within a sphere whose radius is about 0.4 of its atom's shortest bond.", "The values with spin–orbit coupling rest on a further run, with no atom moved and the spins started along c. All the others leave it out.", "In our tests on oxides of divalent Mn or Ni, the gap in r²SCAN with a U was mostly too narrow, by up to 1.8 eV."], "caution": "Some of these results are doubtful; see the notes after them.", "values": {"magnetic_order": "antiferromagnetic", "kind_of_order_is_decided_in_this_method": true, "net_moment_μB_per_formula_unit": 0.0, "site_moments_μB": {"Mn": [4.2, -4.2]}, "with_spin_orbit": {"sizes_of_spin_moments_μB": {"Mn": 4.19}}, "without_it_on_the_same_k_points": {"sizes_of_spin_moments_μB": {"Mn": 4.2}}, "list_of_orders": [{"order": "the ground state's order (spins opposed in 2/3 of the Mn–Mn pairs at 5.66 Å, half at 5.69 Å and none at 5.73 Å)", "energy_meV_per_magnetic_atom": -10.1}, {"order": "spins opposed in none of the Mn–Mn pairs at 5.66 Å, all at 5.69 Å and all at 5.73 Å", "energy_meV_per_magnetic_atom": -10.0}, {"order": "spins opposed in 2/3 of the Mn–Mn pairs at 5.66 Å, none at 5.69 Å and all at 5.73 Å", "energy_meV_per_magnetic_atom": -9.7}, {"order": "spins opposed in 2/3 of the Mn–Mn pairs at 5.66 Å, all at 5.69 Å and none at 5.73 Å", "energy_meV_per_magnetic_atom": -7.6}, {"order": "parallel spins", "energy_meV_per_magnetic_atom": 0}]}, "structure": {"cell": {"a": 9.806, "b": 5.662, "c": 5.727, "beta": 125.37}, "sites": [["Sr", "4i", 0.2498, 0, 0.7434], ["Mn", "2a", 0, 0, 0], ["W", "2d", 0, 0.5, 0.5], ["O", "4i", 0.2655, 0, 0.1947], ["O", "8j", 0.0382, 0.2618, 0.3047]], "relaxed_in": "r²SCAN+U (U = 1.7 eV on Mn and 3 eV on W)", "starting_structure": "a calculated one from the Alexandria database"}, "ground_state": {"method": "r²SCAN+U", "program": "dft", "energy_above_hull_meV_per_atom": 0}, "notes_on_the_results": {"notes": ["By their coarse meshes of k-points, the list's energies can be several meV off.", "Spins are opposed in 2/3 of the Mn–Mn pairs at 5.66 Å and in half at 5.69 Å. The spins form alternating (110) layers, 4.6 Å apart.", "This is the lowest state found from six collinear starts. The list's distances and energies, per Mn, are from rougher runs with fewer k-points, on the structure relaxed from parallel spins. With the full k-points, and relaxed only where that promised a gain, this state lies 10.0 meV per Mn below parallel spins. Relaxing this order promised next to no gain, so its structure is the one to which the parallel start relaxed. The list leaves out further states, from −6.4 up."]}}